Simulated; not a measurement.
{"formula": "YB6", "space_group": "Pm-3m", "property": "pair of antisites", "of": {"defect": "B and Y on each other's sites", "ends_as": "another defect, in which an exchanged atom lies far from the site that it was given", "charge": 0}, "method": {"name": "r²SCAN supercell, relaxed in a fixed cell", "program": "dft", "known_error": "It wasn't checked against measurement; in seven tests a larger cell changed it by up to 0.34 eV, and may change it by more where the two atoms aren't neighbours or leave their sites."}, "notes": ["Two nearby atoms of unlike elements, from among B and Y, were exchanged in a supercell of 84 atoms that repeats every 10.0 Å, and all atoms were relaxed in the fixed cell."], "caution": "Some of these results are doubtful; see the notes after them.", "structure": {"cell": {"a": 4.089}, "sites": [["Y", "1a", 0, 0, 0], ["B", "6f", 0.1989, 0.5, 0.5]], "relaxed_in": "r²SCAN", "starting_structure": "a calculated one from the Materials Project"}, "values": {"energy_to_exchange_two_nearby_atoms_eV": 11.01}, "ground_state": {"method": "r²SCAN", "program": "dft", "energy_above_hull_meV_per_atom": 13, "magnetic_order": "none"}, "notes_on_the_results": {"notes": ["The cheapest pair that stays exchanged is B–Y (4.37 Å), whose exchange takes 11.01 eV.", "The exchanged Y ends 1.1 Å and the exchanged B ends 1.5 Å from the site that it was given, so the energy is that of what the swap turns into, and not of a plain pair of antisites. The distances that shorten by 0.4 Å or more, to under 3.6 Å, are 1 B–Y from 3.11 to 2.43 Å, 3 B–Y from 3.00 to 2.46 Å, 4 B–Y from 3.00 to 2.58 Å, 1 Y–Y from 4.37 to 3.56 Å, 2 B–B from 3.00 to 1.68 Å, 2 B–B from 3.00 to 1.80 Å and 19 more, which may include new bonds. Besides, 3 B and 2 Y move by 0.7 to 1.5 Å.", "The defect shifts the Fermi level of so small a cell, so the energy can lie 0.5 eV above a lone defect's.", "A learned potential (PET-OMat) gave DFT its first guess. It also pushed the atoms around this pair to look for other minima, and the lowest that it reached in that way led DFT to the form that counts. B–Y (3.00 Å) doesn't count, since on relaxing one of the two atoms goes back to its own site."]}, "run_times": {"this_property": ["The learned potential PET-OMat, relaxations of a supercell with an antisite pair, 2 runs (84 atoms, 1 defect position): 53 to 86 s each on 16 vCPUs (AMD EPYC).", "r²SCAN relaxation in a fixed cell, 3 runs (84 atoms, 3×3×3 k-mesh): from 49 s (5 steps) to 1.8 min (19 steps) on 16 vCPUs (AMD EPYC), summing to 3.7 min.", "r²SCAN single point, 2 runs (7 atoms): 4 s (324 k-points) and 11 s (2,304 k-points) on 4 vCPUs (AMD EPYC).", "r²SCAN single point (84 atoms, 192 k-points): 3.5 min on 16 vCPUs (Intel Xeon).", "Together these used 2.5 vCPU-hours.", "Its runs, timed or not, include those on the perfect crystal."]}}